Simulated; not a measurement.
{"formula": "Co2As2O5", "space_group": "P-1", "property": "effective masses", "method": {"name": "r²SCAN+U without spin–orbit coupling or phonons, as the bare bands' conductivity masses, averaged over each edge's carriers at 300 K", "program": "The DFT code and BoltzTraP2 26.3.1"}, "notes": ["A carrier's mass is the harmonic mean over directions.", "The distance to the next band is the least at one k-point, among the states within 0.1 eV of the edge.", "A density-of-states mass is that of one band with both spins which would hold as many carriers.", "The moments are held in their order, which a real crystal may have lost at 300 K. Another order, even of nearly the same energy, can halve or double a heavy mass.", "Values are capped at 50 mₑ. A heavier mass is only rough, and the interpolation's noise can make it far too light.", "These masses can depend strongly on the U, and with the same U two codes differed by a quarter in one of our tests. Real carriers in such a crystal may hop as small polarons, which are left out.", "Coordinates of k are in the reciprocal axes of the conventional cell.", "The remaining notes are on the crystal's structure and ground state.", "In our tests on oxides, the gap in r²SCAN with a U missed measured ones by 0.5 eV on average, and was about as often too wide as too narrow.", "r²SCAN+U can choose the wrong magnetic order, or give one to a crystal that really has none."], "caution": "Some of these results are doubtful; see the notes after them.", "values": {"electron_mass_mₑ": 28, "electron_masses_by_direction_mₑ": {"along a": 10, "at 18° from the normal to the ac plane": "over 50", "at 19° from [1−1−1]": "over 50"}, "electron_density_of_states_mass_mₑ": 7.8, "effective_density_of_conduction_states_at_300_K_per_cm3": 5.5e+20, "conduction_bottom_at": "Γ", "distance_to_the_next_conduction_band_of_its_spin_eV": 0.1, "distance_to_the_conduction_bottom_of_the_other_spin_eV": 0.26, "hole_mass_mₑ": 12, "hole_masses_by_direction_mₑ": {"at 11° from b": 7.1, "at 29° from [11−1]": 14, "at 18° from [1−11]": 22}, "hole_density_of_states_mass_mₑ": 7.4, "effective_density_of_valence_states_at_300_K_per_cm3": 5.1e+20, "valence_top_at": "near k = (0.14, 0.14, 0.48)", "distance_to_the_next_valence_band_of_its_spin_eV": 0.13, "distance_to_the_valence_top_of_the_other_spin_eV": 0.07}, "structure": {"cell": {"a": 6.265, "b": 9.307, "c": 9.311, "alpha": 65.97, "beta": 78.62, "gamma": 81.98}, "sites": [["Co", "2i", 0.1023, 0.1567, 0.4135], ["Co", "2i", 0.1755, 0.5428, 0.734], ["Co", "2i", 0.3584, 0.3681, 0.0579], ["Co", "2i", 0.4021, 0.8458, 0.6089], ["As", "2i", 0.1131, 0.7476, 0.9642], ["As", "2i", 0.2373, 0.1696, 0.7208], ["As", "2i", 0.2732, 0.9874, 0.2251], ["As", "2i", 0.2851, 0.4908, 0.3906], ["O", "2i", 0.0887, 0.3873, 0.3678], ["O", "2i", 0.1161, 0.7574, 0.7667], ["O", "2i", 0.1267, 0.358, 0.9433], ["O", "2i", 0.1901, 0.9067, 0.4366], ["O", "2i", 0.2749, 0.3781, 0.6086], ["O", "2i", 0.3218, 0.5941, 0.0252], ["O", "2i", 0.3225, 0.0916, 0.571], ["O", "2i", 0.3749, 0.156, 0.2351], ["O", "2i", 0.4778, 0.6106, 0.6671], ["O", "2i", 0.4827, 0.1259, 0.8047]], "relaxed_in": "r²SCAN+U (U = 2.3 eV on Co)", "starting_structure": "a calculated one from the Materials Project"}, "ground_state": {"method": "r²SCAN+U", "program": "dft", "energy_above_hull_meV_per_atom": 0, "magnetic_order": "ferrimagnetic", "kind_of_order_is_decided_in_this_method": false}, "notes_on_the_results": {"notes": ["Electrons, whose edge lies at Γ: 10.5 mₑ along a, 150 at 18° from the normal to the ac plane and 240 at 19° from [1−1−1], with a harmonic mean of 28.2. Their density-of-states mass, that of one band with both spins which would hold as many carriers as all their valleys do, is 7.80 mₑ. At the edge's own wavevector, the next band of its spin lies 0.23 eV higher. Among the states within 0.1 eV of the edge, that vertical distance falls to about 0.10 eV. The other spin's edge lies about 0.26 eV higher.", "The remaining notes are on the crystal's structure and ground state.", "The magnetic order is undecided, since the lowest states are too close to rank with confidence.", "The gap depends on the order: in r²SCAN+U and on the same k-points, another state, with opposed spins and no net moment, has a gap that is 0.12 eV wider."], "on_the_method": {"known_error": "We have no test on magnets or on bands as narrow as its electrons' and holes', whose masses depend strongly on the functional and the U, and whose real carriers often hop as small polarons."}}, "run_times": {"this_property": ["r²SCAN+U single point with band energies, 8 runs (36 atoms, 96 k-points, spin-polarised): from 88 s (bands at 1 k-point) to 3.3 min (bands at 160 k-points) on 16 vCPUs (AMD EPYC), summing to 20 min.", "BoltzTraP2, band interpolation and Boltzmann transport (36 atoms, 18 bands, 320 irreducible k-points): 6 s on 4 vCPUs (AMD EPYC).", "Together these used 5.4 vCPU-hours."]}}